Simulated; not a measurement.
{"formula": "FeHC5O4", "space_group": "C2/m", "property": "plasma frequency and Fermi velocity", "method": {"name": "r²SCAN", "program": "The DFT code and BoltzTraP2 26.3.1", "known_error": "In our tests on 28 metals, its plasma frequencies missed the measured ones by 13% in the median and were mostly too high, most of all in the magnets Fe and FeSn, at 1.7 and 2.6 times the measured."}, "notes": ["BoltzTraP2 interpolated the bands from 4466 irreducible k-points. The sums over the Fermi surface are at 300 K, without spin–orbit coupling, averaged over magnetic domains. The plasma frequency is Drude's, unscreened. All electrons are taken to have one mean free path λ, which isn't calculated. Correlations that make electrons heavier are left out.", "These are the figures of the magnetic order that is given, and can change much with that order.", "The remaining notes are on the crystal's structure and ground state.", "Without a U, r²SCAN can turn an insulating oxide or halide with moments into a metal.", "r²SCAN can give a metal moments that are too large, or that the real one lacks, and can choose the wrong order."], "caution": "Some of these results are doubtful; see the notes after them.", "values": {"plasma_frequency_eV": 0.31, "rms_fermi_velocity_1e5_m_per_s": 1.12, "resistivity_times_mean_free_path_1e-16_ohm_m2": 660, "lowest_plasma_frequency_eV": 0.17, "highest_plasma_frequency_eV": 0.4, "resistivity_times_mean_free_path_along_best_axis_1e-16_ohm_m2": 432, "resistivity_times_mean_free_path_along_worst_axis_1e-16_ohm_m2": null, "spin_polarisation_of_current_percent": -100}, "structure": {"cell": {"a": 6.183, "b": 17.401, "c": 4.611, "beta": 116.25}, "sites": [["Fe", "4g", 0, 0.2092, 0], ["H", "4i", 0.1908, 0, 0.4371], ["C", "4i", 0.3288, 0, 0.6844], ["C", "8j", 0.0893, 0.4297, 0.1618], ["C", "8j", 0.2122, 0.3603, 0.3504], ["O", "8j", 0.201, 0.135, 0.347], ["O", "8j", 0.2384, 0.3004, 0.2065]], "relaxed_in": "r²SCAN", "starting_structure": "a measured one from the Crystallography Open Database"}, "ground_state": {"method": "r²SCAN", "program": "dft", "energy_above_hull_meV_per_atom": 166, "magnetic_order": "ferromagnetic", "kind_of_order_is_decided_in_this_method": false}, "notes_on_the_results": {"notes": ["The plasma frequency is 0.40 eV along b, 0.33 at 18° from the normal to the ab plane and 0.17 at 18° from a, with a root mean square of 0.31.", "The resistivity times λ is 432 × 10⁻¹⁶ Ω m² along b, 597 at 17° from the normal to the ab plane and 1800 at 17° from a, with a harmonic mean of 660. A product of over 999 isn't given as a value, since it is only rough, and the k-mesh's noise can make it far too low.", "The mean plasma frequency is 0.00 eV for the majority spin and 0.31 eV for the minority spin, which add in squares. In these sums the two spins have 0.00 and 0.03 states per eV and atom. With one relaxation time, the current's spin polarisation is 100%, in favour of the minority spin.", "A plasma frequency under 0.2 eV may be mostly the k-mesh's noise.", "In this method it has few carriers, whose number rests on a slight overlap of the bands, so these figures are only rough.", "The remaining notes are on the crystal's structure and ground state.", "A distortion to a lower symmetry strains the crystal by up to 0.2% and shifts atoms by up to 0.05 Å, which is averaged out in the structure that is given."]}, "run_times": {"this_property": ["r²SCAN single point with band energies, 15 runs (22 atoms, 440 k-points, spin-polarised): from 74 s (bands at 320 k-points) to 2.1 min (bands at 638 k-points) on 16 vCPUs (AMD EPYC), summing to 24 min.", "BoltzTraP2, band interpolation and Boltzmann transport, 3 runs (22 atoms, 4 bands): from 3 s (202 irreducible k-points) to 10 s (1,502 irreducible k-points) on 4 vCPUs (AMD EPYC), summing to 17 s.", "BoltzTraP2, band interpolation and Boltzmann transport (22 atoms, 4 bands, 4,466 irreducible k-points): 35 s on 32 vCPUs (Intel Xeon).", "Together these used 6.8 vCPU-hours."]}}